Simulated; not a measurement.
{"formula": "BaCaCuF6", "space_group": "Imma", "property": "surface energy and band edges", "of": {"face": "(0 1 1)", "terminations": ["half a plane of F, with 2 F at 0.26 Å and Ca2Cu at 1.08 Å beneath it as cut", "half a plane of F, with BaF2 at 1.39 Å beneath it as cut"]}, "method": {"name": "r²SCAN on a slab", "program": "dft"}, "notes": ["The cut leaves half of one plane on each side, and a face that ends in a whole plane can have very different values.", "The cut breaks 6.7 Ba–F (2.70 to 2.85 Å), 6.7 Ca–F (2.54 Å) and 4.5 Cu–F (1.93 to 2.17 Å) bonds per nm², for the two new faces together.", "The slab's two sides differ, so its energy and stress are their means, and any pair of numbers is in the order of the terminations.", "The slab is bare and stoichiometric. A learned potential (PET-OMat) chose its cut and starting positions, from which r²SCAN relaxed it, with its middle held.", "The remaining notes are on the crystal's structure and ground state.", "r²SCAN can choose the wrong magnetic order, or give one to a crystal that really has none."], "caution": "Some of these results are doubtful; see the notes after them.", "values": {"mean_surface_energy_J_per_m2": null, "ionisation_energy_eV": null, "electron_affinity_eV": null}, "structure": {"cell": {"a": 7.209, "b": 7.352, "c": 9.963}, "sites": [["Ba", "4e", 0, 0.25, 0.664], ["Ca", "4c", 0.25, 0.25, 0.25], ["Cu", "4a", 0, 0, 0], ["F", "4e", 0, 0.25, 0.1148], ["F", "4e", 0, 0.25, 0.3924], ["F", "16j", 0.1893, 0.0507, 0.868]], "relaxed_in": "r²SCAN", "starting_structure": "a calculated one from the Alexandria database", "slab": {"atoms": 108, "thickness_A": 17.7, "surface_cell": {"a": 7.21, "b": 12.38, "gamma": 90.0}}}, "ground_state": {"method": "r²SCAN", "program": "dft", "energy_above_hull_meV_per_atom": 69, "magnetic_order": "antiferromagnetic"}, "notes_on_the_results": {"notes": ["More than 3.5 Å below the face, neighbouring atoms move 0.5 Å against each other as the slab relaxes, so it may no longer be a piece of this crystal. So its figures are unreliable, and none is given as a value.", "The remaining notes are on the crystal's structure and ground state.", "Without a U, the gap in r²SCAN of a compound with moments on an open d shell can be several times too narrow."], "on_the_method": {"known_error": "None applies, since it gives no value."}}, "run_times": {"this_property": ["The learned potential PET-OMat, first guess at the structure, which DFT may not use (18 atoms): 9 s on 4 vCPUs (AMD EPYC).", "The learned potential PET-OMat, screening and relaxations of candidate slabs, 3 runs (at most 96 atoms): from 3.5 min (1 face) to 13 min (12 faces) on 16 vCPUs, summing to 21 min.", "r²SCAN single point, 17 runs (spin-polarised): from 22 s (18 atoms, 63 k-points) to 10 min (90 atoms, 12 k-points, cell with vacuum) on 16 vCPUs (Intel Xeon), summing to 47 min.", "r²SCAN single point (18 atoms, 45 k-points, spin-polarised): 36 s on 4 vCPUs (Intel Xeon).", "r²SCAN relaxation in a fixed cell, 7 runs (spin-polarised, cell with vacuum): from 1.7 min (54 atoms, 6 k-points, 8 steps) to 14 min (54 atoms, 16 k-points, 13 steps) on 16 vCPUs (Intel Xeon), summing to 46 min.", "r²SCAN single point with band energies, 3 runs (spin-polarised, cell with vacuum): from 4.4 min (54 atoms, 16 k-points, bands at 20 k-points) to 9.7 min (108 atoms, 12 k-points, bands at 14 k-points) on 16 vCPUs (Intel Xeon), summing to 22 min.", "r²SCAN single point with band energies (18 atoms, 3×3×3 k-mesh, bands at 1 k-point, spin-polarised): 24 s on 4 vCPUs (Intel Xeon).", "HSE06 single point with band energies (18 atoms, 3×3×3 k-mesh, bands at 3 k-points, spin-polarised): 53 s on 16 vCPUs (Intel Xeon).", "HSE06 single point (54 atoms, 6 k-points, spin-polarised, cell with vacuum): 7.2 min on 16 vCPUs (Intel Xeon).", "Together these used 38 vCPU-hours.", "These runs were for 4 cuts of its faces together."]}}